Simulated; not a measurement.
{"formula": "HfTaO3N", "space_group": "P2_1", "property": "spin–orbit splittings at the band edges", "method": {"name": "r²SCAN with spin–orbit coupling", "program": "dft", "known_error": "In our tests on 11 semiconductors with no atom heavier than tellurium, r²SCAN's split-off energies were typically 5% under the measured ones (in Carrier and Wei, arXiv:cond-mat/0403409), while its gaps are usually too narrow, and its spin splittings have had only one test against measurement (Sakano et al., arXiv:1205.3005)."}, "notes": ["The bands, and so the gap, were made self-consistent with spin–orbit coupling, with no atom moved.", "Coordinates of k are in the reciprocal axes of the conventional cell.", "The remaining notes are on the crystal's structure and ground state.", "In a wide-gap oxide of Ti, V, Nb, Ta, Mo or W, the gap in r²SCAN is typically 0 to 15% below the measured edge of absorption, by our tests."], "structure": {"cell": {"a": 5.043, "b": 5.09, "c": 5.278, "beta": 99.14}, "sites": [["Hf", "2a", 0.2181, 0, 0.0359], ["Ta", "2a", 0.2123, 0.5919, 0.5368], ["O", "2a", 0.0537, 0.292, 0.7713], ["O", "2a", 0.4258, 0.6969, 0.8948], ["O", "2a", 0.4415, 0.844, 0.3979], ["N", "2a", 0.0519, 0.3045, 0.2906]], "relaxed_in": "r²SCAN", "starting_structure": "a calculated one from the Materials Project"}, "values": {"r²SCAN_gap_without_the_coupling_eV": 3.33, "r²SCAN_gap_with_the_coupling_eV": 3.29, "valence_top_at": "near k = (0.32, 0, 0.15)", "conduction_bottom_at": "near k = (0.47, 0, 0.01)", "valence_spin_splitting_meV": 50, "conduction_spin_splitting_meV": 11, "conduction_spin_splitting_coefficient_α_eV_Å": 0.16}, "measured": ["Measured on Ta0.5Hf0.5N0.5O1.5 (alloy, P21/c): band gap 2.27 eV (diffuse reflectance)."], "ground_state": {"method": "r²SCAN", "program": "dft", "energy_above_hull_meV_per_atom": 52, "magnetic_order": "none"}, "notes_on_the_results": {"notes": ["Without the coupling, neither edge is a threefold level that lies clear of the other bands, so no split-off energy is given.", "Spins at the valence edge: the band's two branches lie 50 meV apart, with their spins roughly along [1 0 1]. The edge is a valley away from the k-points at which time reversal makes them meet, so it has no linear coefficient. Of such points the band comes nearest to the edge at the zone-boundary point k = (0.5, 0, 0), 89 meV lower, near which its branches part by 2αk, with α of 0.26 eV Å along [1 0 −1], 0.06 roughly along [1 0 1], and next to nothing at right angles to both.", "Spins at the conduction edge: the band's two branches lie 11 meV apart. The edge lies 0.036 Å⁻¹ from the zone-boundary point k = (0.5, 0, 0), where time reversal makes them meet, and 2.4 meV lower than the band there. Near that point they part by 2αk, with a linear coefficient α of 0.16 eV Å along [3 0 −1] and next to nothing across it. The spins keep mostly to one axis, roughly along [2 0 3]. Their component along it makes up 94% of their squared length, with each direction of k weighted by its splitting squared. Rashba's pattern makes up 27% of the spins' squared length, with the same weights."]}, "run_times": {"this_property": ["r²SCAN+SOC single point with band energies (12 atoms, 72 k-points, with a search for the band edges over many further k-points): 30 s on 16 vCPUs (AMD EPYC)."]}}